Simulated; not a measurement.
{"formula": "MgIn2SnAs4", "space_group": "I-42m", "property": "point defect", "of": {"defect": "Sn on In's site"}, "method": {"name": "r²SCAN+rVV10 supercell at one k-point, searched from several starting structures in PBEsol, corrected for its size, and set against HSE06's band edges", "program": "VASP 6.6.1, with our DFT code for the band edges and the permittivity, and pydefect 0.10.1 for the correction", "known_error": "This sort of defect wasn't checked systematically, but donors' levels deeper than 0.1 eV were 0.4 eV from measured ones on average, and anion vacancies' 0.6 eV; formation energies were 0.5 eV off for Schottky and Frenkel pairs, nearly all in halides, and a like calculation of neutral oxygen vacancies was 0.8 eV off."}, "notes": ["Charges from +1 to −1 were calculated, in a supercell of 48 atoms whose images lie 11.3 Å apart. There, at one mean-value k-point, away from Γ, VASP relaxed eleven defect structures with PBEsol, and then, with r²SCAN+rVV10, the best at each charge that the defect held. A relaxation stops, often at its first step in the second functional, once it is predicted to gain under 4 meV more in the first or 8 meV in the second, and that gain is counted. One that runs out of steps may have up to 50 meV left. The size correction (after Kumagai and Oba) uses a static permittivity of 13.5 to 13.7 by axis.", "Only the nearest neighbours are listed, so longer bonds may be left out."], "caution": "Some of these results are doubtful; see the notes after them.", "structure": {"cell": {"a": 6.075, "c": 12.02}, "sites": [["Mg", "2a", 0, 0, 0], ["In", "4d", 0, 0.5, 0.25], ["Sn", "2b", 0, 0, 0.5], ["As", "8i", 0.2493, 0.2493, 0.1229]], "relaxed_in": "r²SCAN+rVV10", "starting_structure": "a calculated one, made by putting other elements into a structure from the Materials Project or the Crystallography Open Database and relaxing it with the learned potential PET-OMat"}, "values": {"host_band_gap_eV": 0.92, "stable_charges": [1, 0], "transition_levels": [{"charges": "+1/0", "above_valence_band_eV": 0.91, "below_conduction_band_eV": 0.01, "kind": "shallow donor"}], "formation_energy_with_fermi_level_at_valence_band_top_eV": {"+1": -0.62, "0": 0.29}, "formation_energy_with_fermi_level_in_mid_gap_eV": -0.16, "growth_for_these_energies": {"favours_the_defect": "most", "chemical_potentials_from_elements_at_0_K_eV": {"Sn": 0.0, "In": -0.54}, "in_equilibrium_with": ["solid MgSnAs₂ from the Materials Project", "solid SnAs from the Materials Project"]}, "opposite_growth": {"chemical_potentials_from_elements_at_0_K_eV": {"Sn": -0.22, "In": -0.66}, "in_equilibrium_with": ["solid InAs from the Materials Project", "solid Mg₃As₂ from the Materials Project", "solid MgAs₄ from the Materials Project"], "adds_to_formation_energy_eV": 0.11}}, "ground_state": {"method": "r²SCAN+rVV10", "program": "our DFT code", "energy_above_hull_meV_per_atom": 0, "magnetic_order": "none"}, "notes_on_the_results": {"notes": ["Aligned by the mean electrostatic potential, HSE06's valence-band top lies 0.16 eV below r²SCAN+rVV10's, and its conduction-band bottom 0.13 eV above r²SCAN+rVV10's, whose gap is 0.63 eV with the supercell's settings. These values leave out spin–orbit coupling, which narrows the ground state's gap by 0.10 eV. Unless it is said below, a deep level stays put while those edges move, so its depth changes by that edge's shift.", "The level (+1/0) is shallow: no deeper state of its electron was found by a search that began in PBEsol, and a hydrogen-like model with a calculated band mass of 0.077 free-electron masses binds it by under 0.01 eV.", "At a charge of +1, it has 4 As at 2.63 Å, where In had 4 As at 2.64 Å.", "With the Fermi level at the valence-band top, the formation energy is 2.56 eV at a charge of −1. By these runs that charge is never stable, and in a larger cell the defect may not keep it.", "With the Fermi level less than 0.62 eV above the valence-band top its energy is below zero, so it would form until it had pushed the Fermi level back.", "The remaining notes are on the crystal's structure and ground state.", "At its size, the gap in r²SCAN+rVV10 is typically 20 to 40% too narrow, by our tests, and can be under half the real one."]}, "run_times": {"this_property": ["Our DFT code, r²SCAN single point, 2 runs (8 atoms): 7 s (75 k-points) and 7 s (200 k-points) on 4 vCPUs.", "Our DFT code, r²SCAN single point with band energies, 3 runs (8 atoms): from 8 s (5×5×5 k-mesh, bands at 3 k-points) to 20 s (5×5×5 k-mesh, bands at 70 k-points) on 4 vCPUs, summing to 36 s.", "Our DFT code, HSE06 single point (8 atoms, 75 k-points): 20 s on 16 vCPUs (AMD EPYC).", "Our DFT code, r²SCAN DFPT Γ-point phonons, permittivity and Born charges with their ground state (8 atoms, 200 k-points, further k-points of its own for the field's response): 6 s on one H100 GPU.", "pydefect, finite-size charge corrections, 12 runs: 2 to 3 s each on 4 vCPUs (AMD EPYC), summing to 25 s.", "Its runs, timed or not, include those on the perfect crystal, and any on an element, but not those behind its hull of competing phases."]}}